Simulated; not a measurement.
{"formula": "C22H12N2O2S", "space_group": "P-1", "property": "spin–orbit splittings at the band edges", "method": {"name": "r²SCAN with spin–orbit coupling", "program": "dft", "known_error": "In our tests on 11 semiconductors with no atom heavier than tellurium, r²SCAN's split-off energies were typically 5% under the measured ones (in Carrier and Wei, arXiv:cond-mat/0403409), while its gaps are usually too narrow, and its spin splittings have had only one test against measurement (Sakano et al., arXiv:1205.3005)."}, "notes": ["The bands, and so the gap, were made self-consistent with spin–orbit coupling, with no atom moved.", "The crystal has an inversion, which with time reversal keeps every level twofold, so no band's spins are split.", "Coordinates of k are in the reciprocal axes of the conventional cell."], "caution": "The crystal's structure or ground state is in some doubt; see the notes after the results.", "structure": {"cell": {"a": 7.035, "b": 10.478, "c": 10.571, "alpha": 97.68, "beta": 93.02, "gamma": 98.95}, "sites": [["C", "2i", 0.1002, 0.3213, 0.467], ["C", "2i", 0.1152, 0.1925, 0.4836], ["C", "2i", 0.1239, 0.3594, 0.349], ["C", "2i", 0.1503, 0.1029, 0.3833], ["C", "2i", 0.1608, 0.2699, 0.2445], ["C", "2i", 0.1732, 0.1379, 0.2596], ["C", "2i", 0.1837, 0.3097, 0.1237], ["C", "2i", 0.2078, 0.0504, 0.1491], ["C", "2i", 0.2133, 0.9148, 0.1528], ["C", "2i", 0.2206, 0.2256, 0.0203], ["C", "2i", 0.2345, 0.0944, 0.0298], ["C", "2i", 0.2511, 0.8255, 0.0343], ["C", "2i", 0.2738, 0.0078, 0.9148], ["C", "2i", 0.2814, 0.8742, 0.9152], ["C", "2i", 0.3061, 0.0604, 0.8002], ["C", "2i", 0.3178, 0.7923, 0.8013], ["C", "2i", 0.3287, 0.658, 0.7939], ["C", "2i", 0.3392, 0.9837, 0.6906], ["C", "2i", 0.3449, 0.8499, 0.687], ["C", "2i", 0.3647, 0.5868, 0.6811], ["C", "2i", 0.3787, 0.7739, 0.5724], ["C", "2i", 0.3891, 0.6439, 0.5691], ["H", "2i", 0.0702, 0.3891, 0.5473], ["H", "2i", 0.0966, 0.1626, 0.5772], ["H", "2i", 0.1134, 0.4579, 0.3323], ["H", "2i", 0.1602, 0.0047, 0.3994], ["H", "2i", 0.1696, 0.4092, 0.1123], ["H", "2i", 0.236, 0.2633, 0.9306], ["H", "2i", 0.3081, 0.6099, 0.8772], ["H", "2i", 0.3069, 0.1628, 0.796], ["H", "2i", 0.3742, 0.4844, 0.6799], ["H", "2i", 0.3632, 0.0274, 0.604], ["H", "2i", 0.3952, 0.8198, 0.4867], ["H", "2i", 0.4141, 0.5864, 0.4804], ["O", "2i", 0.0225, 0.6182, 0.2117], ["O", "2i", 0.3711, 0.6675, 0.2734], ["N", "2i", 0.1858, 0.854, 0.2514], ["N", "2i", 0.2515, 0.7062, 0.0548], ["S", "2i", 0.2059, 0.6991, 0.206]], "relaxed_in": "r²SCAN+rVV10", "starting_structure": "a measured one from the Crystallography Open Database"}, "values": {"r²SCAN_gap_without_the_coupling_eV": 1.09, "r²SCAN_gap_with_the_coupling_eV": 1.09, "valence_top_at": "zone-boundary point k = (0, 0, 0.5)", "conduction_bottom_at": "zone-boundary point k = (0, 0, 0.5)", "valence_spin_splitting_meV": 0, "valence_spin_splitting_coefficient_α_eV_Å": 0, "conduction_spin_splitting_meV": 0, "conduction_spin_splitting_coefficient_α_eV_Å": 0}, "ground_state": {"method": "r²SCAN+rVV10", "program": "dft", "energy_above_hull_meV_per_atom": 243, "magnetic_order": "none"}, "notes_on_the_results": {"notes": ["Without the coupling, neither edge is a threefold level that lies clear of the other bands, so no split-off energy is given.", "The remaining notes are on the crystal's structure and ground state.", "In our tests on crystals of molecules, so narrow a gap in r²SCAN+rVV10 was typically 25 to 40% narrower than HSE06's, which may itself be too narrow."]}, "run_times": {"this_property": ["r²SCAN single point, 2 runs (78 atoms): 11 s (18 k-points) and 20 s (60 k-points) on 16 vCPUs (AMD EPYC).", "r²SCAN single point with band energies, 2 runs (78 atoms, 18 k-points): 15 s (bands at 38 k-points) and 47 s (bands at 83 k-points) on 16 vCPUs (AMD EPYC).", "r²SCAN+SOC single point with band energies (78 atoms, 18 k-points, with a search for the band edges over many further k-points): 29 s on 16 vCPUs (AMD EPYC).", "Together these used 33 vCPU-minutes."]}}